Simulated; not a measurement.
{"reaction": "Ta(vinyl)F4 → TaHF4 + C2H2", "what": "β-Hydride elimination from vinyl in tetrafluoro(vinyl)tantalum, in the gas", "ligands": {"vinyl": "vinyl"}, "about": "Each species is calculated as one uncharged molecule in vacuum, in its lowest form found, whatever its form in a real solid, liquid or vapour. Molecules are chosen to fill series, and some have never been made.", "series": ["β-Hydride elimination from X in TaF4X, in the gas"], "method": {"program": "The DFT code, in Gaussian basis sets, with all electrons and scalar relativity (X2C).", "structures": "Shapes, conformers and spins were searched with the learned potential OrbMol-v2. The lowest few of each spin were then relaxed in PBE0-D3(BJ), which also gave the harmonic vibrations. That used x2c-TZVPPall on C and H, and the energies' basis on other atoms.", "energies": "Single points on those structures, each with a search for lower electronic states, in x2c-TZVPPall (quadruple zeta from K on) with added diffuse functions, and with no counterpoise correction. Open shells are unrestricted, and so is a singlet where that lowers it. Each species has the spin that is lowest in ωB97M-V, which is the main method. ωB97M(2) is a double hybrid.", "CCSD(T)": "On restricted Hartree–Fock orbitals, in x2c-TZVPPall, plus MP2's change on going to x2c-QZVPPall with added diffuse functions. Hf to Hg instead have cc-pwCVTZ-PP and cc-pwCVQZ-PP, with core potentials. The valence is correlated, with any shells just under it, and the rest is frozen. It isn't extrapolated to a complete basis.", "thermal_terms": "An ideal gas at 1 bar, of rigid rotors with PBE0-D3(BJ)'s unscaled harmonic vibrations. The entropy of modes under about 100 cm⁻¹ is damped by Grimme's formula. Only one conformer counts, so entropies and free energies of floppy molecules are rough. All the methods share these terms, and the spin–orbit shift.", "charges_and_bond_orders": "Intrinsic charges and spin populations come from the DFT code's own form of intrinsic atomic orbitals, and bond orders are Wiberg–Mayer indices in similar orbitals.", "spin_orbit_coupling": "Its shift is that of self-consistent two-component PBE0, in a triple-zeta basis with spin–orbit core potentials on heavy atoms. A light degenerate radical has its first-order lowering instead, and a free F, Cl or Br atom has its hydride's shift plus that lowering (an atom's from the DFT code's built-in PBE atom)."}, "check_against_measurements": "This kind of step is unchecked, as the check had no such case. On 16 measured enthalpies of reductive elimination (of H2, CH4, SiH4 or a halogen, mostly from groups 13 and 14), ωB97M-V is off by a mean of 11 kJ/mol (3.7%), and passes the marks that were set beforehand.", "check_of_the_search": "Of 139 random reactions that were searched again, with 2.5 times the effort and other random starts, 0 of 263 species and 2 of 32 saddles came out over 4 kJ/mol lower. The largest fall in a barrier was 41 kJ/mol (13%). The reaction enthalpies moved by a mean of 0.1 kJ/mol (0.04%). That leaves out 1 whose repeat hadn't ended.", "products_less_reactants": {"enthalpy_at_298_K_kJ_per_mol": {"ωB97M-V": 192.3, "PBE0-D3(BJ)": 212.5, "r²SCAN-D4": 208.5, "ωB97M(2)": 191.5, "CCSD(T)": 189.1}, "agreement": "The 5 values agree on its sign. They span 23 kJ/mol, or 12% of ωB97M-V's.", "its_parts_kJ_per_mol": {"ωB97M-V electronic energy": 208.8, "spin–orbit shift": 0.0, "PBE0-D3(BJ) zero-point energy": -19.0, "heating to 298 K": 2.5}, "PBE0-D3(BJ)_entropy_at_298_K_J_per_mol_K": 141, "ωB97M-V_Gibbs_energy_at_1_bar_kJ_per_mol": {"298 K": 150, "500 K": 120, "700 K": 90}, "D3(BJ)_dispersion's_part_of_PBE0's_value_kJ_per_mol": 8.1}, "barrier": {"path": "One step, in the reactant's spin, in which a hydrogen moves from the ligand's β carbon to the centre, through a four-membered ring. No other mechanism was searched, and one may be faster.", "search": "It's the lowest found in 16 tries with the learned potential OrbMol-v2, refined in PBE0-D3(BJ). It was followed downhill to both sides in PBE0-D3(BJ) too.", "check_against_measurements": "This reaction counts as unchecked, as the check had too few cases like it. A check on 9 measured activation energies (of β-hydride elimination from alkyls of B, Al and Ga, and of the decay of SiH4, Si2H6 and GeH4) missed its marks, as only 5 gave a saddle in PBE0. With ωB97M-V added for such saddles, 9 of the same cases give one, and ωB97M-V is off by a mean of 10 kJ/mol (6.3%), and most on Si2H6, whose saddle lies under its products. Its changes between like molecules are 83% off, and too few are clear for a verdict.", "from_the_separate_reactants_to_the_saddle_without_tunnelling": {"enthalpy_at_298_K_kJ_per_mol": {"ωB97M-V": 197.7, "PBE0-D3(BJ)": 209.6, "r²SCAN-D4": 203.8, "ωB97M(2)": 197.5, "CCSD(T)": 199.7}, "agreement": "The 5 values agree on its sign. They span 12 kJ/mol, or 6% of ωB97M-V's.", "its_parts_kJ_per_mol": {"ωB97M-V electronic energy": 213.3, "spin–orbit shift": 0.5, "PBE0-D3(BJ) zero-point energy": -16.1, "heating to 298 K": 0.0}, "PBE0-D3(BJ)_entropy_at_298_K_J_per_mol_K": -1, "ωB97M-V_Gibbs_energy_at_1_bar_kJ_per_mol": {"298 K": 198, "500 K": 198, "700 K": 199}, "D3(BJ)_dispersion's_part_of_PBE0's_value_kJ_per_mol": -1.1}, "saddle_in_PBE0-D3(BJ)": {"imaginary_wavenumber_cm⁻¹": 387, "breaking": [{"bond": "C–H", "length_Å": 1.792, "order": 0.2}, {"bond": "Ta–C", "length_Å": 2.444, "order": 0.33}], "forming": [{"bond": "Ta–H", "length_Å": 1.786, "order": 0.61}], "moving_hydrogen's_intrinsic_charge_e": -0.18, "centre's_intrinsic_charge_e": 2.01, "atoms_Å": "Ta 0.000 0.000 0.000; C -2.306 -1.033 0.579; C -2.443 0.029 -0.007; H -2.494 -1.953 1.088; H -0.585 -1.478 0.813; H -2.844 0.896 -0.484; F -0.007 -1.128 -1.496; F 1.855 0.069 -0.049; F 0.009 0.649 1.757; F -0.538 1.589 -0.863"}}, "rates": {"method": "Transition-state theory for this one path, with no tunnelling or recrossing. It's capped where the step or its reverse would outrun the collisions of hard spheres 5 Å across. It's the forward rate alone, in the high-pressure limit, so a small molecule at a reactor's pressure can be far slower, and a surface far faster. The rates aren't checked against measurements, and an error of 10 kJ/mol changes one 8-fold at 300 °C. The methods share their entropies, whose error can be tenfold too, and isn't in the spread.", "200 °C": {"log10_of_the_rate_per_s": {"ωB97M-V": -8.9, "PBE0-D3(BJ)": -10.2, "r²SCAN-D4": -9.6, "ωB97M(2)": -8.9, "CCSD(T)": -9.1}, "spread_across_methods_in_powers_of_ten": 1.3, "in_ωB97M-V": {"set_by": "the saddle", "ΔH_kJ_per_mol": 198, "log10_of_the_prefactor_of_exp(−ΔH/RT)_per_s": 13.0}}, "300 °C": {"log10_of_the_rate_per_s": {"ωB97M-V": -5.0, "PBE0-D3(BJ)": -6.1, "r²SCAN-D4": -5.6, "ωB97M(2)": -5.0, "CCSD(T)": -5.2}, "spread_across_methods_in_powers_of_ten": 1.1, "in_ωB97M-V": {"set_by": "the saddle", "ΔH_kJ_per_mol": 198, "log10_of_the_prefactor_of_exp(−ΔH/RT)_per_s": 13.1}}, "400 °C": {"log10_of_the_rate_per_s": {"ωB97M-V": -2.3, "PBE0-D3(BJ)": -3.2, "r²SCAN-D4": -2.7, "ωB97M(2)": -2.3, "CCSD(T)": -2.4}, "spread_across_methods_in_powers_of_ten": 0.9, "in_ωB97M-V": {"set_by": "the saddle", "ΔH_kJ_per_mol": 198, "log10_of_the_prefactor_of_exp(−ΔH/RT)_per_s": 13.1}}}, "species": [{"species": "Ta(vinyl)F4", "name": "tetrafluoro(vinyl)tantalum", "formula": "C2H3F4Ta", "spin": "singlet", "starts_relaxed": {"by the learned potential": 32, "by DFT, until clearly higher": 1}, "in_PBE0-D3(BJ)": {"bonds_to_the_centre": [{"ligand": "vinyl", "count": 1, "distances_Å": {"Ta–C": 2.114}, "bond_order": 0.92, "relaxed_force_constant_N_per_m": 255, "ligand's_intrinsic_charge_e": -0.23}, {"ligand": "F", "count": 2, "distances_Å": {"Ta–F": 1.85}, "bond_order": 0.85, "relaxed_force_constant_N_per_m": 472, "ligand's_intrinsic_charge_e": -0.45}, {"ligand": "F", "count": 2, "distances_Å": {"Ta–F": 1.877}, "bond_order": 0.8, "relaxed_force_constant_N_per_m": 434, "ligand's_intrinsic_charge_e": -0.48}], "angles_degrees": {"C–Ta–F": [87, 88, 116], "F–Ta–F": [91, 128, 175]}, "centre's_charge_e": {"intrinsic": 2.08, "Bader": 3.03}, "dipole_moment_D": 2.08, "highest_filled_level_eV": -8.94, "orbital_gap_eV": 6.51, "zero_point_energy_kJ_per_mol": 133.6, "entropy_at_298_K_J_per_mol_K": 398, "strongest_harmonic_infrared_bands_[cm⁻¹,km/mol]": [[552, 51], [651, 273], [700, 184], [717, 62], [1042, 33]], "atoms_Å": "Ta 0.000 0.000 0.000; C -2.093 -1.940 1.132; C -1.900 -0.787 0.489; H -3.092 -2.302 1.362; H -1.267 -2.565 1.453; H -2.770 -0.203 0.191; F 0.682 -0.489 -1.649; F 0.770 -1.512 0.802; F 0.773 1.105 1.267; F -0.905 1.453 -0.765"}}, {"species": "TaHF4", "name": "tetrafluorohydridotantalum", "formula": "HF4Ta", "spin": "singlet", "starts_relaxed": {"by the learned potential": 16, "by DFT, until clearly higher": 3}, "in_PBE0-D3(BJ)": {"bonds_to_the_centre": [{"ligand": "H", "count": 1, "distances_Å": {"Ta–H": 1.739}, "bond_order": 0.87, "relaxed_force_constant_N_per_m": 226, "ligand's_intrinsic_charge_e": -0.2}, {"ligand": "F", "count": 2, "distances_Å": {"Ta–F": 1.866}, "bond_order": 0.83, "relaxed_force_constant_N_per_m": 464, "ligand's_intrinsic_charge_e": -0.46}, {"ligand": "F", "count": 2, "distances_Å": {"Ta–F": 1.841}, "bond_order": 0.87, "relaxed_force_constant_N_per_m": 496, "ligand's_intrinsic_charge_e": -0.44}], "angles_degrees": {"F–Ta–F": [93, 126, 166], "F–Ta–H": [83, 117]}, "centre's_charge_e": {"intrinsic": 2.01, "Bader": 3.01}, "dipole_moment_D": 0.17, "highest_filled_level_eV": -10.06, "orbital_gap_eV": 7.68, "zero_point_energy_kJ_per_mol": 43.2, "entropy_at_298_K_J_per_mol_K": 340, "strongest_harmonic_infrared_bands_[cm⁻¹,km/mol]": [[223, 20], [669, 298], [733, 31], [757, 193], [1976, 124]], "atoms_Å": "Ta 0.000 0.000 0.000; H -0.518 0.851 -1.426; F -0.108 1.696 0.771; F -1.320 -0.689 1.082; F 1.815 -0.125 0.281; F -0.030 -1.471 -1.148"}}, {"species": "C2H2", "name": "acetylene", "formula": "C2H2", "smiles": "C#C", "spin": "singlet"}], "run_times": ["search over shapes, conformers and spins, with the learned potential OrbMol-v2, 3 runs (4 to 10 atoms): 14 to 79 s each on 4 vCPUs (AMD EPYC).", "PBE0-D3(BJ) relaxations and vibrations, in the DFT code (10 atoms): 152 s on 8 vCPUs (AMD EPYC).", "single points in four functionals, with PBE0's charges and bond orders, in the DFT code, 2 runs (10 atoms): 93 to 117 s each on 8 vCPUs (AMD EPYC).", "PBE0-D3(BJ) relaxations and vibrations, in the DFT code, 2 runs (4 to 6 atoms): 8 to 268 s each on 4 vCPUs (AMD EPYC).", "single points in four functionals, with PBE0's charges and bond orders, in the DFT code, 2 runs (4 to 6 atoms): 18 to 64 s each on 4 vCPUs (AMD EPYC).", "PBE0 single points without and with spin–orbit coupling, in the DFT code, 4 runs (4 to 10 atoms): 5 to 14 s each on 4 vCPUs (AMD EPYC).", "CCSD(T) in a triple-zeta basis, and MP2 in a quadruple-zeta one, in the DFT code, 2 runs (10 atoms): 140 to 164 s each on 16 vCPUs (AMD EPYC).", "CCSD(T) in a triple-zeta basis, and MP2 in a quadruple-zeta one, in the DFT code (6 atoms): 41 s on 8 vCPUs (AMD EPYC).", "CCSD(T) in a triple-zeta basis, and MP2 in a quadruple-zeta one, in the DFT code (4 atoms): 8 s on 4 vCPUs (AMD EPYC).", "search for the saddle point, with the learned potential OrbMol-v2 (10 atoms): 132 s on 4 vCPUs (AMD EPYC).", "PBE0-D3(BJ) saddle search and vibrations, in the DFT code (10 atoms): 635 s on 8 vCPUs (AMD EPYC)."]}